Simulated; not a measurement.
{"formula": "MgMoO4", "space_group": "C2/m", "property": "point defect", "of": {"defect": "interstitial Mg"}, "method": {"name": "DD-RSH-CAM supercell at one k-point, with the atoms held where r²SCAN left them after a search in PBEsol, and corrected for its size", "program": "VASP 6.6.1, with our DFT code for the band gap and the permittivities, and pydefect 0.10.1 for the correction", "known_error": "This sort of defect wasn't checked systematically, but donors' levels deeper than 0.1 eV were 0.4 eV from measured ones on average, and anion vacancies' 0.2 eV."}, "notes": ["Charges from +2 to −2 were calculated, in a supercell of 96 atoms whose images lie 10.6 Å apart. There, at one mean-value k-point, away from Γ, VASP relaxed 14 defect structures with PBEsol, and then, with r²SCAN, the best at each charge that the defect held. A relaxation stops, often at its first step in the second functional, once it is predicted to gain under 4 meV more in the first or 8 meV in the second, and that gain is counted. One that runs out of steps may have up to 50 meV left. The size correction (after Kumagai and Oba) uses a static permittivity of 6.8 to 7.3 by axis.", "A charge more negative than 0 would be unusual for this defect, and isn't counted.", "Each charge's spin was chosen in PBEsol, at a k-point that splits degenerate levels, so a higher one may be the true one. Only its likeliest places were calculated, so a lower one may have been missed. Only the nearest neighbours are listed, so longer bonds may be left out.", "The remaining notes are on the crystal's structure and ground state.", "In a wide-gap oxide of Ti, V, Nb, Ta, Mo or W, the gap in r²SCAN is typically 0 to 15% below the measured edge of absorption, by our tests."], "caution": "Some of these results are doubtful; see the notes after them.", "values": {"host_band_gap_eV": 7.19, "stable_charges": null, "transition_levels": [{"charges": "+2/+1", "above_valence_band_eV": 4.35, "below_conduction_band_eV": 2.84}]}, "structure": {"cell": {"a": 10.289, "b": 9.276, "c": 7.042, "beta": 107.12}, "sites": [["Mg", "4g", 0, 0.1793, 0], ["Mg", "4i", 0.201, 0, 0.3579], ["Mo", "4h", 0, 0.2496, 0.5], ["Mo", "4i", 0.2697, 0, 0.905], ["O", "4i", 0.1407, 0, 0.0392], ["O", "4i", 0.1995, 0, 0.6453], ["O", "8j", 0.0417, 0.1527, 0.3037], ["O", "8j", 0.1343, 0.3441, 0.0282], ["O", "8j", 0.1419, 0.3555, 0.6084]], "relaxed_in": "r²SCAN", "starting_structure": "a measured one from the Crystallography Open Database"}, "ground_state": {"method": "r²SCAN", "program": "our DFT code", "energy_above_hull_meV_per_atom": 0, "magnetic_order": "none"}, "notes_on_the_results": {"notes": ["VASP then ran DD-RSH-CAM on five of the defect's structures and on the perfect cell, with the atoms held. Those are the states that were stable in r²SCAN or might become so, and the hybrid hasn't tested any other charge. The valence-band top is the perfect cell's highest level, moved by r²SCAN's step from its k-point to the true top, and the gap of 7.2 eV is DD-RSH-CAM's by our DFT code. DD-RSH-CAM's share of exact exchange falls from 100% at short range to 32% at long range, which is the inverse of the crystal's electronic permittivity, and is half way between at 0.3 Å. Where a band edge is made of d levels whose shell isn't full, DD-RSH-CAM's gap can be far too wide: by 1 to 3 eV in the monoxides from MnO to NiO (Liu et al., 2020, J. Phys.: Condens. Matter 32, 015502). In our tests it is 0.7 eV too wide in TiO₂, whose shell is empty, and in LiCoO₂, whose cobalt has no moment, it is 6.5 eV where HSE06 gives 4.2.", "The study in r²SCAN has these doubts. At a charge of −1, but for the move of the conduction-band bottom to HSE06's, electrons are bound hardly more deeply than in the perfect crystal, if at all, and may lie on the host. So that charge isn't counted. The closed shell at a charge of 0 came out unstable beside a stable open one, from whose structure it wasn't started. So a lower form or spin of it may have been missed, and its energy and levels aren't settled. Whether a charge more negative than 0 is stable isn't known, since that turns on an energy that this method can't give. The hybrid ran only on its structures, so a level beside a charge of 0 and −1 isn't settled here either.", "As the Fermi level rises through the gap, the defect's charge seems to go from +2 to +1, then −1. (+2/+1) lies 4.35 eV above the valence-band top and 2.84 eV below the conduction-band bottom. (+1/−1) isn't settled, and came out 5.22 eV above the valence-band top and 1.97 eV below the conduction-band bottom. It takes more than one electron at once (negative U), and there the charge 0 lies 1.62 eV higher.", "Counting from the valence-band top, the study from r²SCAN's energies, in HSE06's gap of 5.2 eV, has (+2/+1) at 3.25 eV; (+1/−1) at 4.39 eV. That puts (+2/+1) 1.94 eV and (+1/−1) 0.81 eV below HSE06's conduction-band bottom. Not all of that study's levels are settled.", "At a charge of +2, it has 5 O at 1.95 to 2.08 Å. At a charge of +1, with one unpaired electron and 86% of the atoms' spin on one Mo, it has 5 O at 1.98 to 2.01 Å. At a charge of −1, with three unpaired electrons and 87% of the atoms' spin on three Mo, it has 5 O at 1.94 to 2.02 Å.", "At a charge of +1, DD-RSH-CAM leaves a force of 2.0 eV/Å, net of any in the perfect cell, on an atom, so that state might gain up to some tenths of an eV by relaxing.", "At a charge of −1 the defect has more electrons than its kind usually holds. The extra electrons may be trapped on the host's atoms beside it, and no run shows whether they would be lower if trapped far away."]}, "run_times": {"this_property": ["Our DFT code, r²SCAN DFPT permittivity and Born charges with their ground state (24 atoms, 36 k-points, further k-points of its own for the field's response): 14 s on 16 vCPUs (AMD EPYC).", "Our DFT code, RPA@r²SCAN dielectric matrix at one q-point with its ground state (24 atoms, 2 k-points, 1,340 empty bands, 150 eV screening cutoff): 32 s on 16 vCPUs (AMD EPYC).", "Our DFT code, DD-RSH-CAM single point (24 atoms, 18 k-points): 49 s on 16 vCPUs (AMD EPYC).", "Our DFT code, DD-RSH-CAM's screened stand-in single point with band energies (24 atoms, 18 k-points, bands at 5 k-points): 88 s on 16 vCPUs (AMD EPYC).", "Our DFT code, r²SCAN single point (24 atoms, 36 k-points): 21 s on 4 vCPUs (Intel Xeon Platinum 8259CL).", "Our DFT code, HSE06 single point with band energies (24 atoms, 18 k-points, bands at 5 k-points): 87 s on 16 vCPUs (AMD EPYC).", "Our DFT code, r²SCAN single point with band energies (24 atoms, 75 k-points, bands at 4 k-points): 7 s on 16 vCPUs (AMD EPYC).", "Our DFT code, r²SCAN DFPT Γ-point phonons, permittivity and Born charges with their ground state (24 atoms, 36 k-points, further k-points of its own for the field's response): 3.5 min on 4 vCPUs (Intel Xeon Platinum 8375C).", "pydefect, finite-size charge corrections, 19 runs: 2 to 5 s each on 4 vCPUs, summing to 51 s.", "Its runs, timed or not, include those on the perfect crystal, and the semilocal search for the defect's structures."]}}